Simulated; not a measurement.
{"formula": "C18H12F3NO3", "space_group": "P-1", "property": "relaxed structure and formation energy", "method": {"name": "r²SCAN+rVV10", "program": "dft", "known_error": "On molecular and organic crystals with hydrogen in our tests, none with a Hubbard U, it put 14 formation energies 0.1 eV per atom below their measured enthalpies, and made volumes 5% too small, on average. Its competing phases and elements may have used any of our builds. Put on one zero, their energies agreed within 0.13 meV per atom in nine of ten, but about one magnetic run in fifty ended in another state."}, "notes": ["The hull is built from a list of measured and predicted phases of these elements, in the same method. Most of those were relaxed by a learned potential and then loosely by DFT, which in a few left the potential's cell as it was.", "The formation energy leaves out zero-point energy, which matters with so much hydrogen.", "The cohesive energy is relative to free atoms, and not to free molecules.", "An organic compound can lie far above the hull and still keep, since its bonds change only over high barriers.", "The groups are judged by their atoms' distances, and leave out bonds to metals.", "A label such as C1 counts that element's sites, in the structure's order.", "The formation energy is relative to graphite, H₂ molecules, O₂ molecules, N₂ molecules and F₂ molecules.", "Our list of phases has no other structure of this formula, so none was compared.", "In a crystal of molecules, the gap in r²SCAN+rVV10 was typically 35 to 45% narrower than by G₀W₀ in our tests."], "caution": "Some of these results are doubtful; see the notes after them.", "values": {"formation_energy_eV_per_atom": -0.346, "energy_above_hull_meV_per_atom": 267, "cohesive_energy_eV_per_atom": 5.29, "band_gap_eV": 2.87, "gap_is_direct": false, "least_direct_gap_eV": 2.89, "density_g_per_cm3": 1.59, "volume_Å3_per_atom": 9.83, "magnetic_order": "none", "covalent_groups_of_non_metals_per_formula_unit": {"C18H12F3NO3": 1}, "dimensions_of_bonding": 0, "is_polar": false, "nearest_neighbours_Å": {"C–H": 1.08, "C–O": 1.2, "C–C": 1.34, "C–F": 1.35, "C–N": 1.37}, "neighbours": {"C1": "2 C at 1.34 and 1.47 Å and 1 O at 1.38 Å", "C2": "3 F at 1.35 Å and 1 C at 1.49 Å", "C3": "2 O at 1.20 and 1.38 Å and 1 N at 1.37 Å", "C4, C6, C8, C9, C10, C12, C13, C14, C17 and C18": "1 H at 1.08 to 1.09 Å and 2 C at 1.34 to 1.44 Å (C–C–C 119 to 130°)", "C5": "1 O at 1.21 Å, 1 N at 1.39 Å and 1 C at 1.47 Å", "C7, C11 and C15": "3 C at 1.39 to 1.51 Å", "C16": "2 H at 1.09 Å (109° apart), 1 N at 1.45 Å and 1 C at 1.51 Å (N–C–C 113°)", "H1, H2, H3, H4, H5, H6, H7, H8, H9, H10, H11 and H12": "1 C at 1.08 to 1.09 Å", "O1": "2 C at 1.38 Å (109° apart)", "O2 and O3": "1 C at 1.20 to 1.21 Å", "N": "3 C (1 at 1.37, 1 at 1.39 and 1 at 1.45 Å)", "F1, F2 and F3": "1 C at 1.35 Å"}, "lowest_mixture_of_other_formulas": [{"formula": "C", "share_of_atoms": 0.486}, {"formula": "NH4HF2", "space_group": "Pmna", "share_of_atoms": 0.216, "formation_energy_eV_per_atom": -1.183, "structure_is_from": "the Materials Project"}, {"formula": "H2O", "space_group": "R-3", "share_of_atoms": 0.162, "formation_energy_eV_per_atom": -1.067, "structure_is_from": "the Materials Project"}, {"formula": "(H3O)F", "space_group": "Pnma", "share_of_atoms": 0.135, "formation_energy_eV_per_atom": -1.363, "structure_is_from": "the Materials Project"}], "energy_above_that_mixture_meV_per_atom": 267}, "structure": {"cell": {"a": 6.572, "b": 9.479, "c": 12.165, "alpha": 77.01, "beta": 84.3, "gamma": 80.77}, "sites": [["C", "2i", 0.0245, 0.3149, 0.3617], ["C", "2i", 0.0795, 0.7177, 0.9517], ["C", "2i", 0.1534, 0.8747, 0.5872], ["C", "2i", 0.1737, 0.3965, 0.3184], ["C", "2i", 0.1651, 0.6376, 0.5739], ["C", "2i", 0.2466, 0.8378, 0.3086], ["C", "2i", 0.2703, 0.6925, 0.8768], ["C", "2i", 0.2327, 0.8703, 0.192], ["C", "2i", 0.3414, 0.5512, 0.8613], ["C", "2i", 0.397, 0.1735, 0.8342], ["C", "2i", 0.3651, 0.3595, 0.2551], ["C", "2i", 0.3828, 0.2062, 0.7178], ["C", "2i", 0.3764, 0.808, 0.8242], ["C", "2i", 0.4416, 0.2173, 0.2408], ["C", "2i", 0.4385, 0.8001, 0.3545], ["C", "2i", 0.4614, 0.7672, 0.4802], ["C", "2i", 0.4106, 0.8653, 0.1202], ["C", "2i", 0.4789, 0.4736, 0.2052], ["H", "2i", 0.1415, 0.5066, 0.3341], ["H", "2i", 0.1059, 0.8453, 0.3628], ["H", "2i", 0.0822, 0.8998, 0.1577], ["H", "2i", 0.2577, 0.1782, 0.8898], ["H", "2i", 0.2331, 0.2374, 0.6821], ["H", "2i", 0.2574, 0.4616, 0.9013], ["H", "2i", 0.3597, 0.1265, 0.2797], ["H", "2i", 0.3179, 0.9181, 0.8337], ["H", "2i", 0.4222, 0.583, 0.2176], ["H", "2i", 0.4427, 0.3386, 0.4952], ["H", "2i", 0.4639, 0.1491, 0.4974], ["H", "2i", 0.4004, 0.8906, 0.0294], ["O", "2i", 0.0223, 0.1719, 0.3544], ["O", "2i", 0.1923, 0.9968, 0.5765], ["O", "2i", 0.2248, 0.5213, 0.5475], ["N", "2i", 0.2667, 0.7599, 0.547], ["F", "2i", 0.0343, 0.8578, 0.9631], ["F", "2i", 0.089, 0.315, 0.0868], ["F", "2i", 0.097, 0.6342, 0.0572]], "relaxed_in": "r²SCAN+rVV10", "before_relaxation": {"source": "a measured one from the Crystallography Open Database", "space_group": "P-1", "cell": {"a": 6.711, "b": 9.819, "c": 12.732, "alpha": 75.92, "beta": 82.43, "gamma": 80.64}, "sites": [["C", "2i", 0.0189, 0.3119, 0.3729], ["C", "2i", 0.0978, 0.7223, 0.9374], ["C", "2i", 0.1579, 0.8732, 0.5791], ["C", "2i", 0.1658, 0.3893, 0.33], ["C", "2i", 0.1685, 0.6473, 0.5609], ["C", "2i", 0.2835, 0.8452, 0.2998], ["C", "2i", 0.2857, 0.6963, 0.8649], ["C", "2i", 0.2908, 0.8693, 0.1877], ["C", "2i", 0.3477, 0.5637, 0.8453], ["C", "2i", 0.3521, 0.1919, 0.8237], ["C", "2i", 0.3551, 0.3551, 0.2652], ["C", "2i", 0.3573, 0.217, 0.7118], ["C", "2i", 0.3987, 0.8045, 0.818], ["C", "2i", 0.423, 0.2212, 0.2462], ["C", "2i", 0.4597, 0.8013, 0.3512], ["C", "2i", 0.465, 0.7745, 0.4721], ["C", "2i", 0.4717, 0.8491, 0.1267], ["C", "2i", 0.4737, 0.4613, 0.2192], ["H", "2i", 0.1452, 0.4799, 0.3433], ["H", "2i", 0.1595, 0.8586, 0.3408], ["H", "2i", 0.1717, 0.8995, 0.1537], ["H", "2i", 0.2286, 0.2029, 0.8655], ["H", "2i", 0.2374, 0.2463, 0.6786], ["H", "2i", 0.2698, 0.491, 0.8752], ["H", "2i", 0.3472, 0.1476, 0.2772], ["H", "2i", 0.3549, 0.8951, 0.8295], ["H", "2i", 0.4325, 0.5515, 0.2319], ["H", "2i", 0.4474, 0.3136, 0.504], ["H", "2i", 0.4751, 0.1501, 0.5121], ["H", "2i", 0.4753, 0.8632, 0.0516], ["O", "2i", 0.0138, 0.1742, 0.363], ["O", "2i", 0.1973, 0.9899, 0.5726], ["O", "2i", 0.2272, 0.5375, 0.5328], ["N", "2i", 0.2675, 0.7661, 0.5347], ["F", "2i", 0.0496, 0.8548, 0.9471], ["F", "2i", 0.06, 0.3205, 0.0873], ["F", "2i", 0.1137, 0.6514, 0.0401]]}}, "measured": ["Measured at an unlisted temperature: a = 6.711 Å, b = 9.819 Å, c = 12.732 Å, α = 75.92°, β = 82.43° and γ = 80.64° (Zhou et al., Green Chemistry, 2019; COD 7232307). The relaxed volume is 9.0% smaller. In the measured cell, the relaxed fractional coordinates put the farthest atom 0.60 Å from its measured place. One C atom's 3 nearest F in the measured crystal lie at a mean of 1.32 Å, and in the relaxed one the same atoms lie at a mean of 1.35 Å. Either the calculation or the measurement may be at fault, since published coordinates are often much less sure than the cell."], "notes_on_the_results": {"notes": ["DFT reaches this structure both by itself and after a learned potential has taken the relaxation's first steps. No distortion of lower symmetry was looked for, except any that an order of spins or orbitals brings, so the crystal may be unstable against one.", "The crystal's relaxation moved far from the starting structure.", "Its volume ends 9% smaller than in the measured structure from which it began. The calculation leaves out thermal and zero-point expansion.", "The strongest bonds, judged by their lengths, form separate C₁₈H₁₂O₃NF₃ groups, and the shortest contact between those is H–O at 2.23 Å. Between atoms other than H it is F–F at 2.97 Å.", "No moments survive from a start with parallel spins.", "The band gap is indirect, from a point near k = (0.17, 0.17, −0.17) to the zone-boundary point k = (0, 0.5, 0). The least direct gap lies at a point near k = (0.12, 0.21, −0.01). Here k is in the reciprocal axes of the conventional cell."]}, "run_times": {"relaxation_and_ground_state": ["The learned potential PET-MAD, first guess at the structure, which DFT may not use (74 atoms): 40 s on 4 vCPUs (Intel Xeon).", "r²SCAN+rVV10 single point, 2 runs (74 atoms, spin-polarised): 39 s (12 k-points) and 39 s (18 k-points) on 16 vCPUs (Intel Xeon).", "r²SCAN+rVV10 relaxation, 4 runs (74 atoms): from 44 s (12 k-points, 9 steps) to 2.1 min (12 k-points, 15 steps) on 16 vCPUs (Intel Xeon), summing to 4.8 min.", "r²SCAN+rVV10 single point with band energies, 2 runs (74 atoms, 18 k-points): 50 s (bands at 37 k-points) and 53 s (bands at 80 k-points) on 16 vCPUs (Intel Xeon).", "Together these used 2.1 vCPU-hours."]}}